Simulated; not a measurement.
{"formula": "TlSmSe2", "space_group": "R-3m", "property": "large polarons", "method": {"name": "r²SCAN+rVV10, by Fröhlich's model and Feynman's solution of it, from the band masses, the Born charges and the vibrations at Γ, with the response to a field in r²SCAN", "program": "our DFT code", "known_error": "In our tests on six simple semiconductors and halides, the electrons' coupling lay within 20% of the value that follows from measurements in five (listed by Devreese, arXiv:cond-mat/0004497) and was half of it in CuCl (whose measured phonon we took from memory), and holes, edges of d or f bands and compounds of Pb, Bi or Po weren't tested; none of those tests used our PAW files with 4f in the core."}, "notes": ["Spin–orbit coupling is left out. Where an edge is made of the levels of Tl or Se, other than s levels, it can change that carrier's mass severalfold, and the other values change with the mass.", "With 4f held in the core, the band edges are those of the other electrons, and the real crystal may have a 4f level between them.", "Masses are in electron masses, at the polar phonons' energy from each band edge, and α is the Fröhlich coupling. The model leaves out short-range forces, which can trap a carrier whatever its α.", "Here k is in the reciprocal vectors of the cell that is given.", "The remaining notes are on the crystal's structure and ground state.", "Sm is calculated as trivalent, with its 4f electrons held in the core, so their moment and levels are left out. Its PAW file is pslibrary's, regenerated with an added f projector that was set by agreement with VASP.", "Sm's empty 4f level may really lie below the conduction band, and narrow the gap.", "The gap in r²SCAN+rVV10 is typically 20 to 30% too narrow, by our tests.", "The ground state's values with spin–orbit coupling are our DFT code's without it, plus the changes that VASP finds in r²SCAN, since our DFT code can't add it with our PAW files that hold 4f electrons in the core."], "caution": "Some of these results are doubtful; see the notes after them.", "values": {"electron_frohlich_coupling": 2.22, "electron_polaron_binding_meV": 45, "electron_polaron_mass_m_e": 1.3, "hole_frohlich_coupling": 1.19, "hole_polaron_binding_meV": 24, "hole_polaron_mass_m_e": 0.33, "mean_longitudinal_polar_phonon_meV": 20}, "structure": {"cell": {"a": 4.217, "c": 23.036}, "sites": [["Tl", "3a", 0, 0, 0], ["Sm", "3b", 0, 0, 0.5], ["Se", "6c", 0, 0, 0.2369]], "relaxed_in": "r²SCAN+rVV10", "starting_structure": "a calculated one from the Materials Project"}, "ground_state": {"method": "r²SCAN+rVV10", "program": "our DFT code", "energy_above_hull_meV_per_atom": 0, "magnetic_order_without_4f_moments": "none"}, "notes_on_the_results": {"notes": ["ε∞ is 7.50 and ε₀ is 21.0, and 1/ε∞ − 1/ε₀, as a mean over directions, is 0.0855. The longitudinal polar modes that screen most lie between 10 and 24 meV.", "Electrons, at the zone-boundary point k = (0, 0.5, 1): the conductivity mass is 0.67, and α uses ⟨√m⟩² = 0.94. Summed over the polar modes, α is 2.22, and with a mean phonon of 20 meV the length √(ħ/2mω) is 14.4 Å. The polaron is bound by 45.1 meV, and its mass is 1.3. With the band's anisotropy, the coupling is taken to add to the polaron's mass as α = 3.11 would in a round band. By direction and band, the masses run from about 0.28 to 3.6 or more, so one mass stands for them only roughly.", "Holes, at the zone-boundary point k = (0, 0, 1.5): the conductivity mass is 0.26, and α uses ⟨√m⟩² = 0.28. Summed over the polar modes, α is 1.19, and with a mean phonon of 20 meV the length √(ħ/2mω) is 26.2 Å. The polaron is bound by 24.2 meV, and its mass is 0.33.", "With so narrow a calculated gap, ε∞ and a light band's mass can be far off, and the polarons' values with them."]}, "run_times": {"this_property": ["Our DFT code, r²SCAN+rVV10 finite-difference Γ-point phonons with their ground state (4 atoms, 196 k-points): 74 s on 16 vCPUs (Intel Xeon).", "Our DFT code, r²SCAN DFPT permittivity and Born charges with their ground state (4 atoms, 196 k-points, 256-point k-mesh for the field's response in a reduced basis, 2,376-point k-mesh for the sum of the electric susceptibility): 4.3 min on 4 vCPUs (AMD EPYC).", "Our DFT code, r²SCAN+rVV10 single point with band energies, 2 runs (4 atoms, 100 k-points): 10 s (bands at 56 k-points) and 12 s (bands at 98 k-points) on 4 vCPUs (Intel Xeon).", "Together these used 38 vCPU-minutes."]}}